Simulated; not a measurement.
{"formula": "C14H19NO4", "space_group": "P-1", "property": "relaxed structure and formation energy", "method": {"name": "r²SCAN+rVV10", "program": "dft", "known_error": "On molecular and organic crystals with hydrogen in our tests, none with a Hubbard U, it put 14 formation energies 0.1 eV per atom below their measured enthalpies, and made volumes 5% too small, on average. Its competing phases and elements may have used any of our builds. Put on one zero, their energies agreed within 0.13 meV per atom in nine of ten, but about one magnetic run in fifty ended in another state."}, "notes": ["The hull is built from a list of measured and predicted phases of these elements, in the same method. Most of those were relaxed by a learned potential and then loosely by DFT, which in a few left the potential's cell as it was.", "The formation energy leaves out zero-point energy, which matters with so much hydrogen.", "The cohesive energy is relative to free atoms, and not to free molecules.", "An organic compound can lie far above the hull and still keep, since its bonds change only over high barriers.", "The groups are judged by their atoms' distances, and leave out bonds to metals.", "A label such as C1 counts that element's sites, in the structure's order.", "The formation energy is relative to graphite, H₂ molecules, O₂ molecules and N₂ molecules.", "Our list of phases has no other structure of this formula, so none was compared.", "In a crystal of molecules, the gap in r²SCAN+rVV10 was typically 35 to 45% narrower than by G₀W₀ in our tests."], "structure": {"cell": {"a": 7.693, "b": 7.946, "c": 10.916, "alpha": 88.34, "beta": 72.6, "gamma": 84.91}, "sites": [["C", "2i", 0.0523, 0.3947, 0.2635], ["C", "2i", 0.0689, 0.6085, 0.8196], ["C", "2i", 0.1317, 0.7687, 0.2233], ["C", "2i", 0.1304, 0.9288, 0.17], ["C", "2i", 0.2288, 0.6299, 0.1502], ["C", "2i", 0.2292, 0.9547, 0.0416], ["C", "2i", 0.2388, 0.4565, 0.2118], ["C", "2i", 0.2913, 0.3133, 0.4081], ["C", "2i", 0.2981, 0.0128, 0.4137], ["C", "2i", 0.3197, 0.657, 0.0216], ["C", "2i", 0.3237, 0.8176, 0.9665], ["C", "2i", 0.3323, 0.1451, 0.87], ["C", "2i", 0.3389, 0.4578, 0.3137], ["C", "2i", 0.3645, 0.325, 0.5218], ["H", "2i", -0.0096, 0.5944, 0.9198], ["H", "2i", 0.0577, 0.0364, 0.2276], ["H", "2i", 0.059, 0.7515, 0.3241], ["H", "2i", 0.134, 0.7268, 0.8078], ["H", "2i", 0.15, 0.0123, 0.4526], ["H", "2i", 0.1784, 0.5062, 0.7945], ["H", "2i", 0.2824, 0.0789, 0.8022], ["H", "2i", 0.299, 0.5744, 0.3692], ["H", "2i", 0.3136, 0.3669, 0.1356], ["H", "2i", 0.3063, 0.2337, 0.5959], ["H", "2i", 0.3492, 0.9064, 0.3489], ["H", "2i", 0.3164, 0.2807, 0.8543], ["H", "2i", 0.3282, 0.4516, 0.5622], ["H", "2i", 0.3583, 0.9992, 0.4925], ["H", "2i", 0.3907, 0.5503, 0.9621], ["H", "2i", 0.4014, 0.8336, 0.8668], ["H", "2i", 0.4766, 0.1048, 0.8562], ["H", "2i", 0.4868, 0.45, 0.2683], ["H", "2i", 0.5129, 0.3006, 0.4892], ["O", "2i", 0.0952, 0.3267, 0.4668], ["O", "2i", 0.1637, 0.7207, 0.5716], ["O", "2i", 0.2263, 0.1167, 0.9987], ["O", "2i", 0.348, 0.1616, 0.3395], ["N", "2i", 0.0108, 0.6654, 0.6212]], "relaxed_in": "r²SCAN+rVV10", "before_relaxation": {"source": "a measured one from the Crystallography Open Database", "space_group": "P-1", "cell": {"a": 7.831, "b": 8.097, "c": 11.193, "alpha": 87.02, "beta": 71.56, "gamma": 85.26}, "sites": [["C", "2i", 0.0448, 0.4008, 0.2672], ["C", "2i", 0.0769, 0.5993, 0.8119], ["C", "2i", 0.1259, 0.77, 0.2211], ["C", "2i", 0.1276, 0.927, 0.1672], ["C", "2i", 0.2232, 0.6344, 0.1498], ["C", "2i", 0.226, 0.9559, 0.0417], ["C", "2i", 0.2304, 0.4621, 0.2123], ["C", "2i", 0.286, 0.3162, 0.4022], ["C", "2i", 0.2988, 0.0186, 0.4065], ["C", "2i", 0.3151, 0.665, 0.024], ["C", "2i", 0.3198, 0.8231, 0.9688], ["C", "2i", 0.3286, 0.1513, 0.8712], ["C", "2i", 0.3304, 0.4613, 0.3099], ["C", "2i", 0.3622, 0.3216, 0.5102], ["H", "2i", 0.021, 0.548, 0.882], ["H", "2i", 0.052, 0.021, 0.216], ["H", "2i", 0.059, 0.752, 0.308], ["H", "2i", 0.106, 0.702, 0.804], ["H", "2i", 0.16, 0.018, 0.45], ["H", "2i", 0.197, 0.539, 0.776], ["H", "2i", 0.284, 0.091, 0.823], ["H", "2i", 0.298, 0.566, 0.36], ["H", "2i", 0.3, 0.381, 0.145], ["H", "2i", 0.305, 0.236, 0.575], ["H", "2i", 0.311, 0.933, 0.355], ["H", "2i", 0.313, 0.273, 0.86], ["H", "2i", 0.328, 0.422, 0.54], ["H", "2i", 0.365, 0.997, 0.468], ["H", "2i", 0.377, 0.566, 0.976], ["H", "2i", 0.384, 0.85, 0.878], ["H", "2i", 0.458, 0.12, 0.858], ["H", "2i", 0.462, 0.461, 0.27], ["H", "2i", 0.495, 0.302, 0.481], ["O", "2i", 0.0916, 0.3273, 0.4642], ["O", "2i", 0.1674, 0.7199, 0.5665], ["O", "2i", 0.222, 0.1174, 0.998], ["O", "2i", 0.3377, 0.1702, 0.3327], ["N", "2i", 0.0147, 0.6629, 0.6192]]}}, "values": {"formation_energy_eV_per_atom": -0.183, "energy_above_hull_meV_per_atom": 262, "cohesive_energy_eV_per_atom": 4.62, "band_gap_eV": 3.72, "gap_is_direct": false, "least_direct_gap_eV": 3.76, "density_g_per_cm3": 1.39, "volume_Å3_per_atom": 8.34, "magnetic_order": "none", "covalent_groups_of_non_metals_per_formula_unit": {"C14H19NO4": 1}, "dimensions_of_bonding": 0, "is_polar": false, "nearest_neighbours_Å": {"C–H": 1.08, "O–N": 1.25, "C–N": 1.3, "C–O": 1.36, "C–C": 1.38}, "neighbours": {"C1": "1 N at 1.30 Å and 2 C at 1.49 and 1.50 Å", "C2 and C14": "3 H at 1.09 Å and 1 C at 1.49 to 1.52 Å", "C3, C4, C10 and C11": "1 H at 1.08 to 1.09 Å and 2 C at 1.38 to 1.40 Å (C–C–C 119 to 122°)", "C5": "3 C (1 at 1.39, 1 at 1.40 and 1 at 1.52 Å)", "C6": "1 O at 1.36 Å and 2 C at 1.39 and 1.40 Å", "C7": "1 H at 1.10 Å and 3 C (1 at 1.50, 1 at 1.52 and 1 at 1.53 Å)", "C8": "2 O at 1.40 and 1.45 Å and 2 C at 1.51 and 1.52 Å", "C9 and C12": "3 H at 1.09 to 1.10 Å and 1 O at 1.42 to 1.43 Å", "C13": "2 H at 1.09 Å (108° apart) and 2 C at 1.51 and 1.53 Å (C–C–C 112°)", "H1, H2, H3, H4, H5, H6, H7, H8, H9, H10, H11, H12, H13, H14, H15, H16, H17, H18 and H19": "1 C at 1.08 to 1.10 Å", "O1": "1 N at 1.43 Å and 1 C at 1.45 Å (N–O–C 115°)", "O2": "1 N at 1.25 Å", "O3 and O4": "2 C at 1.36 to 1.43 Å (115 to 117° apart)", "N": "2 O at 1.25 and 1.43 Å and 1 C at 1.30 Å"}, "lowest_mixture_of_other_formulas": [{"formula": "C", "share_of_atoms": 0.316}, {"formula": "CH4", "space_group": "I-43m", "share_of_atoms": 0.263, "formation_energy_eV_per_atom": -0.258, "structure_is_from": "the Materials Project"}, {"formula": "H2O", "space_group": "R-3", "share_of_atoms": 0.237, "formation_energy_eV_per_atom": -1.067, "structure_is_from": "the Materials Project"}, {"formula": "NH3·H2O", "space_group": "Pbca", "share_of_atoms": 0.184, "formation_energy_eV_per_atom": -0.675}], "energy_above_that_mixture_meV_per_atom": 262}, "measured": ["Measured at 110 K: a = 7.831 Å, b = 8.097 Å, c = 11.193 Å, α = 87.02°, β = 71.56° and γ = 85.26° (Journal of Organic Chemistry, 2003; COD 4022498). The relaxed volume is 5.4% smaller. In the measured cell, the relaxed fractional coordinates put every atom but H within 0.15 Å of its measured place, and every H within 0.57 Å. A measured place of H is often rough, above all where it was found with X-rays, which hardly see H and put it too near the atom that it is bonded to."], "notes_on_the_results": {"notes": ["DFT reaches this structure both by itself and after a learned potential has taken the relaxation's first steps. No distortion of lower symmetry was looked for, except any that an order of spins or orbitals brings, so the crystal may be unstable against one.", "Its volume ends 5% smaller than in the measured structure from which it began. The calculation leaves out thermal and zero-point expansion.", "The strongest bonds, judged by their lengths, form separate C₁₄H₁₉O₄N groups, and the shortest contact between those is H–H at 2.17 Å. Between atoms other than H it is C–O at 2.93 Å.", "No moments survive from a start with parallel spins.", "The band gap is indirect, from the zone-boundary point k = (0.5, 0.5, 0.5) to the zone-boundary point k = (0, 0.5, 0). The least direct gap lies at a point near k = (0.16, −0.43, 0.38). Here k is in the reciprocal axes of the conventional cell."]}, "run_times": {"relaxation_and_ground_state": ["The learned potential PET-MAD, first guess at the structure, which DFT may not use (76 atoms): 48 s on 4 vCPUs (Intel Xeon).", "r²SCAN+rVV10 single point, 2 runs (76 atoms, 18 k-points, spin-polarised): 18 to 19 s each on 16 vCPUs (AMD EPYC).", "r²SCAN+rVV10 relaxation, 4 runs (76 atoms): from 10 s (18 k-points, 2 steps) to 46 s (18 k-points, 17 steps) on 16 vCPUs (AMD EPYC), summing to 1.9 min.", "r²SCAN+rVV10 single point with band energies, 3 runs (76 atoms, 18 k-points): from 16 s (bands at 30 k-points) to 57 s (bands at 67 k-points) on 16 vCPUs, summing to 1.7 min.", "Together these used 70 vCPU-minutes."]}}